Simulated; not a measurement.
{"formula": "Pd6Pt2Bi", "space_group": "C2/m", "property": "electric field gradients and quadrupole couplings", "method": {"name": "r²SCAN", "program": "our DFT code", "known_error": "These runs use's own PAW data, which differ from the ground state's."}, "notes": ["Spin–orbit coupling is left out, which can move the gradients at and beside Pt and Bi. In our tests it moved some heavy elements' by next to nothing, and Bi's in Bi₂Se₃ by over half.", "We haven't compared a gradient at Pt with measurement, so the known error doesn't cover it."], "caution": "Some of these results are doubtful; see the notes after them.", "structure": {"cell": {"a": 11.67, "b": 4.068, "c": 6.355, "beta": 107.9}, "sites": [["Pd", "4i", 0.1122, 0, 0.6644], ["Pd", "4i", 0.2238, 0, 0.3359], ["Pd", "4i", 0.3321, 0, 0.0009], ["Pt", "4i", 0.4424, 0, 0.6548], ["Bi", "2a", 0, 0, 0]], "relaxed_in": "r²SCAN", "starting_structure": "a calculated one from the Alexandria database"}, "values": {"sites": {"Pd1": {"Vzz_1e21_V_per_m2": 3.62, "asymmetry": 0.27, "isotope": "105Pd", "quadrupole_coupling_size_MHz": 57.7, "highest_NQR_line_MHz": 17.1}, "Pd2": {"Vzz_1e21_V_per_m2": 4.26, "asymmetry": 0.04, "isotope": "105Pd", "quadrupole_coupling_size_MHz": 67.9, "highest_NQR_line_MHz": 20.4}, "Pd3": {"Vzz_1e21_V_per_m2": -3.85, "asymmetry": 0.5, "isotope": "105Pd", "quadrupole_coupling_size_MHz": 61.4, "highest_NQR_line_MHz": 17.6}, "Pt": {"Vzz_1e21_V_per_m2": -6.05, "asymmetry": 0.34}, "Bi": {"Vzz_1e21_V_per_m2": -8.34, "asymmetry": 0.42, "Vzz_axis": "at 37° to its shortest bond (to Pd)", "isotope": "209Bi", "quadrupole_coupling_size_MHz": 85.1, "highest_NQR_line_MHz": 14.0}}}, "ground_state": {"method": "r²SCAN", "program": "our DFT code", "energy_above_hull_meV_per_atom": 45, "magnetic_order": "none"}, "notes_on_the_results": {"notes": ["The gradients are for atoms at rest. Vzz is the tensor's principal value of largest size. A coupling is the size of eQVzz/h, for the isotope's tabulated quadrupole moment Q (Stone, IAEA, INDC(NDS)-0833, 2021, and for Bi arXiv:2503.19488). A site's number counts its element's sites in the structure's order.", "By Löwdin's projections in our DFT code, Bi's p orbital along the axis of Vzz holds 1.01 electrons, and the two across it 0.99 each on average. These counts move charge from anions to cations, so they compare only between sites with like neighbours, and to about 0.03 electron. In our tests an imbalance of under 0.2 electron followed the gradient poorly.", "The gradient at Pd1, Pd2, Pd3 and Pt is what is left of large parts that cancel. In our repeats of gradients over 0.3 × 10²¹ V/m² that passed our other checks, our DFT code's and VASP's sizes differed by over a quarter at 3 of 36 sites of Pd.", "At Pd1, Pd2, Pd3 and Pt, a coarser mesh of k-points may change the gradient by up to a quarter, or by 0.04 × 10²¹ V/m² where it is small."]}, "run_times": {"this_property": ["Our DFT code, r²SCAN single point with electric field gradients (9 atoms, 2,640 k-points): 1.7 min on 16 vCPUs (Intel Xeon).", "Our DFT code, r²SCAN single point with electric field gradients on a coarser k-mesh as a check (9 atoms, 1,470 k-points): 64 s on 16 vCPUs (Intel Xeon).", "Our DFT code, r²SCAN single point (9 atoms, 672 k-points): 21 s on 16 vCPUs (AMD EPYC).", "Together these used 50 vCPU-minutes."]}}